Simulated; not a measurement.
{"formula": "Sr2Pt3O8", "space_group": "R-3m", "property": "electric field gradients and quadrupole couplings", "method": {"name": "r²SCAN", "program": "dft", "known_error": "In our tests on 74 crystals, 83 quadrupole couplings of various elements lay typically 10% from the measured ones, and within 25% four times in five, though small ones can be far off."}, "notes": ["The gradients are for atoms at rest. Vzz is the tensor's principal value of largest size. A coupling is the size of eQVzz/h, for the isotope's tabulated quadrupole moment Q (Stone, IAEA, INDC(NDS)-0833, 2021). A site's number counts its element's sites in the structure's order.", "Spin–orbit coupling is left out, which can move the gradients at and beside Pt. In our tests it moved some heavy elements' by next to nothing, and Bi's in Bi₂Se₃ by over half."], "caution": "The crystal's structure or ground state is in some doubt; see the notes after the results.", "values": {"sites": {"Sr": {"Vzz_1e21_V_per_m2": -10.2, "asymmetry": 0.0, "isotope": "87Sr", "quadrupole_coupling_size_MHz": 75.5, "highest_NQR_line_MHz": 12.6}, "Pt": {"Vzz_1e21_V_per_m2": null}, "O1": {"Vzz_1e21_V_per_m2": -8.85, "asymmetry": 0.0, "Vzz_axis": "along c", "isotope": "17O", "quadrupole_coupling_size_MHz": 5.48, "highest_NQR_line_MHz": 1.64}, "O2": {"Vzz_1e21_V_per_m2": -14.4, "asymmetry": 0.57, "Vzz_axis": "at 87° to its shortest bond (to Pt)", "isotope": "17O", "quadrupole_coupling_size_MHz": 8.94, "highest_NQR_line_MHz": 2.54}}}, "structure": {"cell": {"a": 6.322, "c": 16.121}, "sites": [["Sr", "6c", 0, 0, 0.3559], ["Pt", "9d", 0.5, 0, 0.5], ["O", "6c", 0, 0, 0.1082], ["O", "18h", 0.1471, 0.8529, 0.2327]], "relaxed_in": "r²SCAN", "starting_structure": "a calculated one, made by putting other elements into a structure from the Materials Project or the Crystallography Open Database and relaxing it with the learned potential PET-OMat"}, "ground_state": {"method": "r²SCAN", "program": "dft", "energy_above_hull_meV_per_atom": 0, "magnetic_order": "none"}, "notes_on_the_results": {"notes": ["In 10²¹ V/m², Vzz comes out as +26.7 (asymmetry 0.21) at Pt. That isn't given as a value, since it's what is left of large parts that cancel, on which our codes have disagreed.", "By Löwdin's projections, O1's p orbital along the axis of Vzz holds 1.74 electrons, and the two across it 1.54 each on average; O2's p orbital along the axis of Vzz holds 1.86 electrons, and the two across it 1.54 each on average. These counts move charge from anions to cations, so they compare only between sites with like neighbours, and to about 0.03 electron. In our tests such counts followed large changes of a gradient, but not always those of about 10%.", "The remaining notes are on the crystal's structure and ground state.", "In our tests on compounds of Rh, Ir, Pd, Pt or Au with oxygen or a halogen, so narrow a gap in r²SCAN was typically 45 to 65% narrower than HSE06's, which may itself be too wide."]}, "run_times": {"this_property": ["r²SCAN single point with electric field gradients (13 atoms, 6×6×6 k-mesh): 7 s on 4 vCPUs (AMD EPYC).", "r²SCAN single point (13 atoms, 6×6×6 k-mesh): 11 s on 4 vCPUs (AMD EPYC).", "Together these used 72 vCPU-seconds."]}}